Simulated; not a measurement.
{"formula": "Tl3AsSe3", "space_group": "R3m", "property": "relaxed structure and ground state", "method": {"name": "BLYP", "program": "dft", "in_general": "The crystal is relaxed with density functional theory in a plane-wave PAW code, using BLYP, a GGA functional, with spin. DFT starts from a learned potential's guess (PET-MAD or PET-OMat) where that lies near the starting structure, and from the starting structure too where the guess goes far. A few collinear magnetic orders are tried wherever a moment survives, and the relaxation keeps the starting symmetry unless such an order lowers it. All this is at 0 K, for perfectly ordered crystals, without zero-point energy, spin–orbit coupling, a Hubbard U or long-range dispersion forces.", "caveats": ["Spin–orbit coupling, which is left out, may narrow this gap. In our tests on 202 insulators with thallium, pooled over methods from PBE and r²SCAN to hybrids and G₀W₀, it took 0.15 eV off the gap in the median, and up to 1.0."]}, "values": {"volume_Å3_per_atom": 40.6, "density_g_per_cm3": 5.4, "formation_energy_eV_per_atom": -0.364, "band_gap_eV": 1.23, "least_direct_gap_eV": 1.52, "magnetic_order": "none"}, "structure": {"cell": {"a": 10.609, "c": 8.747}, "sites": [["Tl", "9b", 0.1341, 0.8659, 0], ["As", "3a", 0, 0, 0.4792], ["Se", "9b", 0.1227, 0.8773, 0.3647]], "relaxed_in": "BLYP", "starting_structure": "a calculated one from the Materials Project", "before_relaxation": {"space_group": "R3m", "cell": {"a": 10.11, "c": 7.133}, "sites": [["Tl", "9b", 0.1321, 0.8679, 0], ["As", "3a", 0, 0, 0.5914], ["Se", "9b", 0.1235, 0.8765, 0.4455]]}}, "notes_on_the_results": {"notes": ["Relaxed Tl₃AsSe₃: space group R3m, 7 atoms in the primitive cell, 40.60 Å³ per atom, 5.40 g/cm³", "Neighbours: Tl has 3 Se (1 at 3.20 and 2 at 3.21 Å) [TlSe₃ trigonal pyramid]. As has 3 Se at 2.47 Å [AsSe₃ trigonal pyramid]. Se has 1 As at 2.47 Å and 3 Tl (1 at 3.20 and 2 at 3.21 Å).", "DFT ends in this structure from a learned potential's guess, which lay near the starting structure.", "Formation energy: −0.364 eV per atom, from hcp Tl (space group P6_3/mmc), grey As (space group R-3m) and trigonal Se (space group P3_121).", "Magnetism: no moments survive from a start with parallel spins.", "Band gap (BLYP): 1.23 eV, indirect, from Γ to the zone-boundary point k = (0, 1, 0.5). The least direct gap is 1.52 eV, at the zone-boundary point k = (0, 1, 0.5). Spin–orbit coupling, which is left out, may narrow this gap. In our tests on 202 insulators with thallium, pooled over methods from PBE and r²SCAN to hybrids and G₀W₀, it took 0.15 eV off the gap in the median, and up to 1.0. Here k is in the reciprocal axes of the conventional cell."]}, "run_times": {"this_calculation": ["BLYP single point (7 atoms, 54 k-points, spin-polarised): 16 s on 4 vCPUs (Intel Xeon).", "BLYP relaxation, 3 runs (7 atoms): from 8 s (80 k-points, 2 steps) to 1.7 min (100 k-points, 23 steps) on 4 vCPUs (AMD EPYC), summing to 2.1 min.", "BLYP single point with band energies, 2 runs (7 atoms, 54 k-points): 6 s (bands at 14 k-points) and 9 s (bands at 40 k-points) on 4 vCPUs (AMD EPYC).", "Together these used 11 vCPU-minutes."]}}